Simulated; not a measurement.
{"material": "amorphous Zr₀.₆Ta₀.₄O₂.₂ on GaAs", "family": "amorphous insulators on silicon, germanium and other cubic channels", "design": {"channel": "GaAs", "host": "Zr", "guest": "Ta", "share": 0.4, "nitrogen": 0}, "what": "one periodic stack of amorphous Zr₀.₆Ta₀.₄O₂.₂ and GaAs(001), with two interfaces", "formula": "Ga48Ta16Zr24As40O100", "method": "A stack is periodic, with two abrupt interfaces on GaAs(001), and has no native oxide, interlayer, hydrogen or fixed charge. Both of the channel's faces end in Ga. The insulator has just enough extra anions to take the electrons of the faces' cut bonds. The insulator was melted and quenched between the faces by the learned potential PET-MAD, with every mass set to 25 u, under restraints that keep the channel whole, its back bonds free of anions, the anions apart and the film unpolarised. Then r²SCAN relaxed it for up to about eight steps at one k-point, with the channel's inner planes held, and lined up the two sides by the potentials at their atoms. The insulator's edges are medians over 6 cells of the glass alone, which PET-MAD quenched and r²SCAN relaxed. They are from PBE0 with 1/ε∞ of exact exchange, in one snapshot of PET-MAD's zero-point and 300 K vibrations. The channel's edges are HSE06's at r²SCAN's lattice, with the valence edge raised as spin–orbit coupling raises r²SCAN's. The code is our DFT code, but for the channel's lattice and spin–orbit shift and the glass's ε∞, which are VASP's.", "check_against_measurements": {"summary": "This method failed its check, against internal photoemission from one group on 12 channels and photoemission from seven groups on silicon. Between channels, a change in the insulator's conduction edge over the channel's valence edge was 0.68 eV off (root mean square), where 0.5 was allowed and predicting no change gives 0.70. A change of insulator was 0.69 eV off for electrons, against 0.64, and 0.87 for holes, against 0.92. Without silica, both were about twice as far off as predicting no change. Against internal photoemission, the conduction edges of insulators other than silica lay 0.5 eV too low on silicon, on average, and 0.5 eV too high on germanium. Barriers for holes were 0.7 eV too high on average, and Al₂O₃'s and HfO₂'s on silicon 0.9 to 2.3 eV too high. Nine of the alloy channels weren't compared, SiGe among them. The channel's gap, which the barrier for electrons subtracts, is unchecked, as are the density, the permittivity and the bonds.", "properties": {}}, "caveats": ["The potential feels no long-range field, and it sets where the ions near the interface end up, and so the interface's dipole. Melting eight pairs again in r²SCAN moved their mean barriers by up to 0.7 eV, and the standard errors leave that out.", "A stack has a gap if r²SCAN gives it over 0.3 eV at its one k-point. The others are averaged in, and the mean is unsound if they are the majority.", "By our own rule, a cell is partly crystallised if its cations' strongest Bragg peak is over half a perfect crystal's. Glassy ones have 0.15 to 0.4 of it, and some lie between.", "The hybrid's gaps of these glasses can miss those of real films by about 2 eV either way. Silica's is 9.9 eV against a measured 8.9 (Afanas'ev and Stesmans, 2000)."], "this_stack": {"electron_barrier_ev": 1.511, "hole_barrier_ev": 2.745, "r2scan_gap_at_one_k_point_ev": 1.728}, "mean_of_all_stacks": {"electron_barrier_ev": 1.316, "hole_barrier_ev": 2.94, "percent_with_a_gap": 100.0}, "partly_crystallised": false, "strongest_bragg_peak_of_the_cations": 0.244, "mean_atom_of_the_channel_faces": {"bonds_to_insulator_anions": 2.0, "bonds_to_insulator_cations": 0.0, "bonds_along_the_face": 0.0, "share_with_under_four_bonds": 0.0}, "largest_force_left_ev_angstrom": 0.094, "quench_ps": 14.1, "structure_from_learned_potential": {"lattice_angstrom": [[11.336, 0.0, 0.0], [0.0, 11.336, 0.0], [0.0, 0.0, 31.519]], "sites_fractional": [["Ga", 0.0308, 0.0287, 0.4551], ["Ga", 0.235, 0.2526, 0.4487], ["Ga", 0.0264, 0.5413, 0.4422], ["Ga", 0.229, 0.7346, 0.46], ["Ga", 0.523, 0.0316, 0.4435], ["Ga", 0.7438, 0.224, 0.4442], ["Ga", 0.5605, 0.5241, 0.4584], ["Ga", 0.7277, 0.7851, 0.4473], ["As", 0.1308, 0.3895, 0.4019], ["As", 0.3704, 0.1339, 0.4046], ["As", 0.135, 0.8807, 0.4101], ["As", 0.3798, 0.6204, 0.4147], ["As", 0.6323, 0.3766, 0.4065], ["As", 0.8882, 0.1196, 0.4033], ["As", 0.6171, 0.8906, 0.3968], ["As", 0.8705, 0.6491, 0.4063], ["Ga", 0.0036, 0.2555, 0.3595], ["Ga", 0.2536, 0.9993, 0.3604], ["Ga", 0.0053, 0.7614, 0.3613], ["Ga", 0.2633, 0.509, 0.3607], ["Ga", 0.4996, 0.2565, 0.3602], ["Ga", 0.7578, 0.0056, 0.3572], ["Ga", 0.4921, 0.7442, 0.3616], ["Ga", 0.7558, 0.507, 0.3609], ["As", 0.125, 0.125, 0.3147], ["As", 0.375, 0.375, 0.3147], ["As", 0.125, 0.625, 0.3147], ["As", 0.375, 0.875, 0.3147], ["As", 0.625, 0.125, 0.3147], ["As", 0.875, 0.375, 0.3147], ["As", 0.625, 0.625, 0.3147], ["As", 0.875, 0.875, 0.3147], ["Ga", 0.0, 0.0, 0.2698], ["Ga", 0.25, 0.25, 0.2698], ["Ga", 0.0, 0.5, 0.2698], ["Ga", 0.25, 0.75, 0.2698], ["Ga", 0.5, 0.0, 0.2698], ["Ga", 0.75, 0.25, 0.2698], ["Ga", 0.5, 0.5, 0.2698], ["Ga", 0.75, 0.75, 0.2698], ["As", 0.125, 0.375, 0.2248], ["As", 0.375, 0.125, 0.2248], ["As", 0.125, 0.875, 0.2248], ["As", 0.375, 0.625, 0.2248], ["As", 0.625, 0.375, 0.2248], ["As", 0.875, 0.125, 0.2248], ["As", 0.625, 0.875, 0.2248], ["As", 0.875, 0.625, 0.2248], ["Ga", 0.0, 0.25, 0.1798], ["Ga", 0.25, 0.0, 0.1798], ["Ga", 0.0, 0.75, 0.1798], ["Ga", 0.25, 0.5, 0.1798], ["Ga", 0.5, 0.25, 0.1798], ["Ga", 0.75, 0.0, 0.1798], ["Ga", 0.5, 0.75, 0.1798], ["Ga", 0.75, 0.5, 0.1798], ["As", 0.125, 0.125, 0.1349], ["As", 0.375, 0.375, 0.1349], ["As", 0.125, 0.625, 0.1349], ["As", 0.375, 0.875, 0.1349], ["As", 0.625, 0.125, 0.1349], ["As", 0.875, 0.375, 0.1349], ["As", 0.625, 0.625, 0.1349], ["As", 0.875, 0.875, 0.1349], ["Ga", 0.0035, 0.9989, 0.0902], ["Ga", 0.2429, 0.2549, 0.0866], ["Ga", 0.9978, 0.5035, 0.0873], ["Ga", 0.2512, 0.7465, 0.09], ["Ga", 0.4918, 0.012, 0.0875], ["Ga", 0.7407, 0.2542, 0.0906], ["Ga", 0.5028, 0.4999, 0.0879], ["Ga", 0.7427, 0.7523, 0.0896], ["As", 0.1228, 0.3841, 0.0384], ["As", 0.3507, 0.122, 0.0383], ["As", 0.1208, 0.8633, 0.045], ["As", 0.38, 0.6333, 0.0419], ["As", 0.6081, 0.3609, 0.0415], ["As", 0.8762, 0.1326, 0.0499], ["As", 0.6185, 0.8843, 0.0437], ["As", 0.8583, 0.6231, 0.0439], ["Ga", 0.9701, 0.2645, 0.9986], ["Ga", 0.2322, 0.9728, 0.992], ["Ga", 0.9718, 0.763, 0.0014], ["Ga", 0.2647, 0.5101, 0.9936], ["Ga", 0.4525, 0.2599, 0.9902], ["Ga", 0.7722, 0.9918, 0.0062], ["Ga", 0.4626, 0.7977, 0.998], ["Ga", 0.7519, 0.4711, 0.0003], ["O", 0.9889, 0.6745, 0.9527], ["O", 0.3433, 0.3762, 0.965], ["Ta", 0.6364, 0.5127, 0.6369], ["Zr", 0.4559, 0.8639, 0.8975], ["Zr", 0.2167, 0.216, 0.8017], ["O", 0.8228, 0.0567, 0.8802], ["O", 0.3871, 0.2638, 0.588], ["O", 0.2236, 0.2754, 0.6676], ["O", 0.2778, 0.4559, 0.8782], ["O", 0.6941, 0.1399, 0.638], ["O", 0.1771, 0.0276, 0.6732], ["O", 0.2162, 0.7467, 0.6737], ["O", 0.7127, 0.2637, 0.7081], ["O", 0.8059, 0.2997, 0.4902], ["O", 0.4934, 0.7505, 0.672], ["O", 0.2828, 0.0357, 0.8133], ["O", 0.0943, 0.1797, 0.4727], ["O", 0.2652, 0.1712, 0.937], ["O", 0.1655, 0.3622, 0.7722], ["O", 0.8713, 0.5134, 0.8838], ["O", 0.2961, 0.689, 0.8203], ["O", 0.5354, 0.7665, 0.948], ["O", 0.533, 0.0315, 0.5814], ["O", 0.6489, 0.2001, 0.5466], ["O", 0.9843, 0.1785, 0.6991], ["Zr", 0.9866, 0.5802, 0.5365], ["Ta", 0.5104, 0.359, 0.7894], ["O", 0.9534, 0.0275, 0.6368], ["O", 0.9293, 0.2584, 0.8521], ["O", 0.4057, 0.2303, 0.8046], ["Zr", 0.3767, 0.9132, 0.5393], ["O", 0.3042, 0.79, 0.5061], ["Zr", 0.9026, 0.3477, 0.9086], ["O", 0.0867, 0.87, 0.5897], ["O", 0.9234, 0.8596, 0.8985], ["O", 0.6736, 0.3864, 0.7957], ["O", 0.8776, 0.9311, 0.8143], ["O", 0.7691, 0.0553, 0.953], ["Zr", 0.5316, 0.8707, 0.627], ["O", 0.4722, 0.4804, 0.647], ["O", 0.4425, 0.8697, 0.8226], ["Zr", 0.7226, 0.3664, 0.5415], ["Ta", 0.9441, 0.0107, 0.93], ["O", 0.8048, 0.4789, 0.6433], ["Ta", 0.5929, 0.1321, 0.6987], ["O", 0.7635, 0.7251, 0.915], ["O", 0.5495, 0.1092, 0.7549], ["O", 0.0861, 0.3712, 0.9261], ["Zr", 0.9907, 0.0114, 0.5652], ["O", 0.5973, 0.7722, 0.8627], ["Ta", 0.26, 0.6846, 0.7254], ["O", 0.6576, 0.1016, 0.4682], ["O", 0.5943, 0.1645, 0.8539], ["Zr", 0.0491, 0.4776, 0.7473], ["O", 0.7277, 0.857, 0.5009], ["Zr", 0.4913, 0.0559, 0.82], ["O", 0.1138, 0.6559, 0.7532], ["Zr", 0.5451, 0.2059, 0.6014], ["O", 0.6415, 0.8504, 0.7359], ["Zr", 0.2606, 0.2221, 0.5482], ["O", 0.2105, 0.2273, 0.8637], ["Ta", 0.9266, 0.6763, 0.8988], ["O", 0.068, 0.6634, 0.866], ["O", 0.8841, 0.427, 0.5622], ["O", 0.0638, 0.129, 0.7931], ["Zr", 0.7555, 0.5408, 0.8148], ["O", 0.6589, 0.521, 0.9578], ["O", 0.6596, 0.9557, 0.8105], ["O", 0.9091, 0.9101, 0.9826], ["O", 0.6166, 0.9638, 0.8997], ["O", 0.1359, 0.1196, 0.5948], ["Ta", 0.1034, 0.1681, 0.6524], ["O", 0.3605, 0.8976, 0.9665], ["Zr", 0.6135, 0.6328, 0.9149], ["Ta", 0.8561, 0.2213, 0.732], ["O", 0.9927, 0.9646, 0.5053], ["O", 0.2801, 0.8396, 0.7516], ["O", 0.6382, 0.3698, 0.6014], ["Zr", 0.9669, 0.7512, 0.7937], ["O", 0.8421, 0.6689, 0.5369], ["O", 0.1029, 0.6434, 0.4817], ["Zr", 0.9893, 0.2914, 0.514], ["O", 0.2315, 0.6007, 0.9475], ["O", 0.1205, 0.9856, 0.9467], ["O", 0.9674, 0.1784, 0.946], ["O", 0.2785, 0.0498, 0.5323], ["Ta", 0.5754, 0.7045, 0.7218], ["O", 0.6221, 0.4942, 0.5149], ["Ta", 0.7649, 0.9456, 0.762], ["O", 0.5257, 0.0015, 0.6707], ["Zr", 0.1965, 0.8886, 0.6353], ["O", 0.044, 0.566, 0.5961], ["O", 0.0009, 0.2969, 0.6279], ["O", 0.2656, 0.8593, 0.88], ["O", 0.499, 0.9704, 0.4968], ["O", 0.128, 0.3413, 0.5455], ["O", 0.641, 0.6234, 0.5954], ["O", 0.4918, 0.2363, 0.6677], ["Ta", 0.2639, 0.8595, 0.8111], ["O", 0.0996, 0.8536, 0.811], ["Ta", 0.6544, 0.1377, 0.9103], ["O", 0.3244, 0.2843, 0.4939], ["O", 0.7105, 0.8635, 0.6408], ["O", 0.3532, 0.8804, 0.6054], ["Ta", 0.9625, 0.4536, 0.6302], ["O", 0.7448, 0.2767, 0.9096], ["O", 0.9127, 0.3579, 0.7541], ["O", 0.872, 0.8244, 0.7463], ["Zr", 0.3659, 0.3837, 0.6818], ["O", 0.431, 0.6693, 0.7498], ["O", 0.2745, 0.5209, 0.7083], ["Zr", 0.6684, 0.6976, 0.534], ["O", 0.798, 0.9885, 0.5756], ["O", 0.6208, 0.6742, 0.4703], ["O", 0.8246, 0.1193, 0.7794], ["Ta", 0.2372, 0.3299, 0.915], ["Ta", 0.7911, 0.0057, 0.6371], ["O", 0.6257, 0.5519, 0.8573], ["O", 0.641, 0.6423, 0.7804], ["O", 0.4691, 0.3742, 0.7336], ["Zr", 0.2435, 0.6298, 0.8862], ["Zr", 0.229, 0.0464, 0.893], ["O", 0.8741, 0.3832, 0.9753], ["O", 0.9237, 0.5697, 0.7839], ["O", 0.0471, 0.0478, 0.8751], ["O", 0.4239, 0.667, 0.8868], ["O", 0.5396, 0.1887, 0.9483], ["O", 0.5626, 0.8237, 0.5609], ["Zr", 0.4865, 0.6665, 0.8224], ["O", 0.6566, 0.5849, 0.693], ["O", 0.024, 0.485, 0.6847], ["Zr", 0.7499, 0.8758, 0.8655], ["O", 0.7631, 0.0382, 0.7066], ["O", 0.9684, 0.4635, 0.4886], ["O", 0.9288, 0.1728, 0.5513], ["Zr", 0.6542, 0.0118, 0.5301], ["Ta", 0.9393, 0.1037, 0.8318], ["O", 0.4427, 0.4883, 0.8114], ["O", 0.4081, 0.0377, 0.8818], ["O", 0.8344, 0.7148, 0.8375]]}, "structure_after_r2scan": {"lattice_angstrom": [[11.336, 0.0, 0.0], [0.0, 11.336, 0.0], [0.0, 0.0, 31.519]], "sites_fractional": [["Ga", 0.033, 0.0193, 0.455], ["Ga", 0.2366, 0.2446, 0.4491], ["Ga", 0.025, 0.5335, 0.4429], ["Ga", 0.2277, 0.7248, 0.4609], ["Ga", 0.5221, 0.022, 0.4442], ["Ga", 0.7422, 0.2193, 0.4444], ["Ga", 0.5586, 0.5167, 0.4588], ["Ga", 0.7289, 0.7768, 0.4485], ["As", 0.1313, 0.3839, 0.4028], ["As", 0.3711, 0.1277, 0.4051], ["As", 0.1363, 0.8736, 0.4102], ["As", 0.3793, 0.6152, 0.415], ["As", 0.6312, 0.3721, 0.4065], ["As", 0.8885, 0.1152, 0.4042], ["As", 0.6188, 0.8841, 0.3975], ["As", 0.8711, 0.6441, 0.4072], ["Ga", 0.0021, 0.2528, 0.36], ["Ga", 0.2516, 0.9963, 0.3604], ["Ga", 0.0038, 0.7585, 0.3614], ["Ga", 0.2614, 0.5064, 0.3608], ["Ga", 0.4981, 0.2532, 0.3603], ["Ga", 0.7563, 0.0037, 0.3577], ["Ga", 0.4909, 0.7416, 0.3618], ["Ga", 0.7548, 0.5047, 0.3611], ["As", 0.125, 0.125, 0.3147], ["As", 0.375, 0.375, 0.3147], ["As", 0.125, 0.625, 0.3147], ["As", 0.375, 0.875, 0.3147], ["As", 0.625, 0.125, 0.3147], ["As", 0.875, 0.375, 0.3147], ["As", 0.625, 0.625, 0.3147], ["As", 0.875, 0.875, 0.3147], ["Ga", 0.0, 0.0, 0.2698], ["Ga", 0.25, 0.25, 0.2698], ["Ga", 0.0, 0.5, 0.2698], ["Ga", 0.25, 0.75, 0.2698], ["Ga", 0.5, 0.0, 0.2698], ["Ga", 0.75, 0.25, 0.2698], ["Ga", 0.5, 0.5, 0.2698], ["Ga", 0.75, 0.75, 0.2698], ["As", 0.125, 0.375, 0.2248], ["As", 0.375, 0.125, 0.2248], ["As", 0.125, 0.875, 0.2248], ["As", 0.375, 0.625, 0.2248], ["As", 0.625, 0.375, 0.2248], ["As", 0.875, 0.125, 0.2248], ["As", 0.625, 0.875, 0.2248], ["As", 0.875, 0.625, 0.2248], ["Ga", 0.0, 0.25, 0.1798], ["Ga", 0.25, 0.0, 0.1798], ["Ga", 0.0, 0.75, 0.1798], ["Ga", 0.25, 0.5, 0.1798], ["Ga", 0.5, 0.25, 0.1798], ["Ga", 0.75, 0.0, 0.1798], ["Ga", 0.5, 0.75, 0.1798], ["Ga", 0.75, 0.5, 0.1798], ["As", 0.125, 0.125, 0.1349], ["As", 0.375, 0.375, 0.1349], ["As", 0.125, 0.625, 0.1349], ["As", 0.375, 0.875, 0.1349], ["As", 0.625, 0.125, 0.1349], ["As", 0.875, 0.375, 0.1349], ["As", 0.625, 0.625, 0.1349], ["As", 0.875, 0.875, 0.1349], ["Ga", 0.0063, 0.9957, 0.0908], ["Ga", 0.2463, 0.2522, 0.087], ["Ga", 0.9999, 0.5009, 0.0876], ["Ga", 0.2543, 0.7434, 0.0902], ["Ga", 0.4945, 0.0084, 0.0881], ["Ga", 0.7438, 0.251, 0.091], ["Ga", 0.5048, 0.4977, 0.0882], ["Ga", 0.7451, 0.7492, 0.0898], ["As", 0.1262, 0.3796, 0.0388], ["As", 0.3562, 0.1176, 0.0394], ["As", 0.1244, 0.8604, 0.0457], ["As", 0.3826, 0.6288, 0.0421], ["As", 0.6109, 0.3563, 0.0425], ["As", 0.8788, 0.1278, 0.0503], ["As", 0.6206, 0.8795, 0.0442], ["As", 0.8602, 0.6177, 0.0442], ["Ga", 0.9766, 0.2568, 0.9996], ["Ga", 0.2393, 0.9701, 0.9935], ["Ga", 0.9779, 0.7556, 0.0029], ["Ga", 0.2691, 0.5015, 0.9941], ["Ga", 0.4614, 0.2528, 0.9915], ["Ga", 0.7761, 0.9849, 0.0076], ["Ga", 0.466, 0.7924, 0.9986], ["Ga", 0.7575, 0.4622, 0.0011], ["O", 0.9964, 0.665, 0.9545], ["O", 0.349, 0.3654, 0.9662], ["Ta", 0.6371, 0.4935, 0.6386], ["Zr", 0.4619, 0.8506, 0.8982], ["Zr", 0.2254, 0.2007, 0.8041], ["O", 0.8288, 0.0433, 0.8813], ["O", 0.387, 0.2442, 0.5893], ["O", 0.2267, 0.2531, 0.6698], ["O", 0.2786, 0.4388, 0.879], ["O", 0.6963, 0.1261, 0.6389], ["O", 0.1764, 0.0051, 0.672], ["O", 0.2216, 0.7222, 0.6755], ["O", 0.7148, 0.2458, 0.7105], ["O", 0.802, 0.2932, 0.4912], ["O", 0.4984, 0.7338, 0.6739], ["O", 0.2943, 0.0204, 0.8117], ["O", 0.0959, 0.1702, 0.4725], ["O", 0.2697, 0.1553, 0.9404], ["O", 0.1691, 0.3438, 0.7744], ["O", 0.8813, 0.4993, 0.8864], ["O", 0.3036, 0.6744, 0.8208], ["O", 0.5386, 0.7554, 0.9488], ["O", 0.5405, 0.0122, 0.5807], ["O", 0.6492, 0.1887, 0.5476], ["O", 0.9888, 0.1604, 0.7003], ["Zr", 0.9862, 0.568, 0.5376], ["Ta", 0.5181, 0.3422, 0.7923], ["O", 0.9532, 0.0171, 0.6367], ["O", 0.9375, 0.2425, 0.8538], ["O", 0.4135, 0.2156, 0.8088], ["Zr", 0.3808, 0.8984, 0.5404], ["O", 0.3052, 0.7792, 0.5066], ["Zr", 0.9102, 0.3333, 0.91], ["O", 0.0875, 0.8552, 0.5912], ["O", 0.9271, 0.8467, 0.9005], ["O", 0.6817, 0.3717, 0.797], ["O", 0.8853, 0.9156, 0.8164], ["O", 0.7726, 0.0437, 0.9535], ["Zr", 0.5344, 0.8502, 0.6276], ["O", 0.4728, 0.4644, 0.6507], ["O", 0.4507, 0.8536, 0.8242], ["Zr", 0.7204, 0.3574, 0.5427], ["Ta", 0.9483, 0.9987, 0.9317], ["O", 0.8033, 0.4517, 0.6451], ["Ta", 0.596, 0.1149, 0.7001], ["O", 0.7695, 0.7096, 0.9168], ["O", 0.5491, 0.0924, 0.756], ["O", 0.0933, 0.3567, 0.9299], ["Zr", 0.9933, 0.9984, 0.5651], ["O", 0.6045, 0.7575, 0.8644], ["Ta", 0.2669, 0.665, 0.7277], ["O", 0.6572, 0.095, 0.4682], ["O", 0.6019, 0.1534, 0.8544], ["Zr", 0.0561, 0.4607, 0.7483], ["O", 0.726, 0.8455, 0.5028], ["Zr", 0.4988, 0.0406, 0.8219], ["O", 0.12, 0.6395, 0.7555], ["Zr", 0.5454, 0.1869, 0.6023], ["O", 0.6506, 0.833, 0.7369], ["Zr", 0.2601, 0.2081, 0.5487], ["O", 0.2165, 0.2087, 0.8666], ["Ta", 0.9324, 0.663, 0.901], ["O", 0.0734, 0.6524, 0.867], ["O", 0.8836, 0.4115, 0.5632], ["O", 0.0737, 0.1117, 0.7956], ["Zr", 0.7635, 0.5253, 0.8159], ["O", 0.6604, 0.5079, 0.9591], ["O", 0.6681, 0.9409, 0.811], ["O", 0.9125, 0.9017, 0.9842], ["O", 0.621, 0.9524, 0.8992], ["O", 0.1347, 0.1089, 0.5945], ["Ta", 0.1054, 0.1492, 0.6529], ["O", 0.3648, 0.8922, 0.967], ["Zr", 0.6171, 0.6192, 0.9162], ["Ta", 0.8609, 0.2053, 0.7331], ["O", 0.9999, 0.9518, 0.5053], ["O", 0.2871, 0.8216, 0.7523], ["O", 0.6322, 0.3534, 0.6021], ["Zr", 0.9767, 0.7341, 0.7964], ["O", 0.8404, 0.6544, 0.538], ["O", 0.1023, 0.6334, 0.4826], ["Zr", 0.9888, 0.2796, 0.5128], ["O", 0.239, 0.5906, 0.9474], ["O", 0.1241, 0.9723, 0.9486], ["O", 0.9714, 0.1657, 0.9478], ["O", 0.2818, 0.0362, 0.5337], ["Ta", 0.5833, 0.6872, 0.7233], ["O", 0.6186, 0.4859, 0.5158], ["Ta", 0.7738, 0.9283, 0.7631], ["O", 0.5316, 0.9852, 0.6708], ["Zr", 0.1992, 0.8634, 0.6366], ["O", 0.0411, 0.5514, 0.5975], ["O", 0.005, 0.2811, 0.629], ["O", 0.2724, 0.8459, 0.8804], ["O", 0.5026, 0.9587, 0.4978], ["O", 0.126, 0.3281, 0.5452], ["O", 0.646, 0.6024, 0.5969], ["O", 0.4938, 0.2189, 0.6694], ["Ta", 0.272, 0.846, 0.8117], ["O", 0.1082, 0.8407, 0.8118], ["Ta", 0.6605, 0.1266, 0.9111], ["O", 0.3253, 0.2718, 0.4951], ["O", 0.7141, 0.847, 0.64], ["O", 0.3555, 0.8674, 0.6072], ["Ta", 0.962, 0.4363, 0.6311], ["O", 0.7514, 0.2644, 0.9105], ["O", 0.9195, 0.3406, 0.7554], ["O", 0.8818, 0.8075, 0.7487], ["Zr", 0.3685, 0.3635, 0.6846], ["O", 0.4387, 0.6501, 0.7513], ["O", 0.2743, 0.4985, 0.7125], ["Zr", 0.6659, 0.6814, 0.5348], ["O", 0.8001, 0.9763, 0.5755], ["O", 0.6229, 0.6642, 0.4702], ["O", 0.8344, 0.1022, 0.7805], ["Ta", 0.2429, 0.314, 0.9174], ["Ta", 0.7918, 0.9915, 0.6366], ["O", 0.635, 0.538, 0.8588], ["O", 0.649, 0.6273, 0.7817], ["O", 0.471, 0.355, 0.7367], ["Zr", 0.2492, 0.6133, 0.886], ["Zr", 0.2338, 0.0308, 0.896], ["O", 0.8794, 0.3739, 0.9763], ["O", 0.9319, 0.5525, 0.7862], ["O", 0.0528, 0.0318, 0.8772], ["O", 0.4305, 0.6506, 0.8872], ["O", 0.5463, 0.1782, 0.9493], ["O", 0.5507, 0.7943, 0.5629], ["Zr", 0.4948, 0.6514, 0.8237], ["O", 0.663, 0.5678, 0.6944], ["O", 0.023, 0.4692, 0.6858], ["Zr", 0.7568, 0.8612, 0.8669], ["O", 0.7668, 0.0215, 0.7081], ["O", 0.9664, 0.4533, 0.4889], ["O", 0.9301, 0.1572, 0.549], ["Zr", 0.6589, 0.0061, 0.5288], ["Ta", 0.9473, 0.0879, 0.8331], ["O", 0.4511, 0.4717, 0.8143], ["O", 0.4125, 0.025, 0.8828], ["O", 0.8424, 0.6992, 0.8394]]}, "definitions": "The barrier for holes is the channel's valence edge less the insulator's, and that for electrons is the insulator's conduction edge less the channel's. By our own rule, the glass's valence edge passes over one filled level for every 20 anions, which in oxides usually puts it 0.2 to 0.7 eV under the highest, and with nitrogen can put it further. Its conduction edge passes over up to as many empty levels that are spread over fewer than ten atoms.", "run_times": ["r²SCAN and HSE06 on the channel's crystal in our DFT code (8 atoms): 46 s on 16 vCPUs (Intel Xeon).", "melt, quench and vibrations of the glass with PET-MAD, 6 runs (96 atoms): 2,016 to 2,925 s each on 4 vCPUs (AMD EPYC).", "r²SCAN relaxation of the glass in our DFT code, 6 runs (96 atoms): 234 to 653 s each on 16 vCPUs (AMD EPYC, Intel Xeon).", "levels of the glass in our DFT code, once with HSE06 and twice with dielectric-dependent PBE0, 6 runs (96 atoms): 194 to 673 s each on 16 vCPUs (AMD EPYC, Intel Xeon).", "melt and quench of the insulator on the channel with PET-MAD, 10 runs (228 atoms): 960 to 3,645 s each on 16 vCPUs (AMD EPYC).", "r²SCAN relaxation of the stack in our DFT code, 10 runs (228 atoms): 246 to 506 s each on 16 vCPUs (AMD EPYC, Intel Xeon)."]}